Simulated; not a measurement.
{"formula": "C8H7ClO", "space_group": "P2_12_12_1", "property": "relaxed structure and formation energy", "method": {"name": "r²SCAN+rVV10", "program": "dft", "known_error": "On molecular and organic crystals with hydrogen in our tests, none with a Hubbard U, it put 14 formation energies 0.1 eV per atom below their measured enthalpies, and made volumes 5% too small, on average. Its competing phases and elements may have used any of our builds. Put on one zero, their energies agreed within 0.13 meV per atom in nine of ten, but about one magnetic run in fifty ended in another state."}, "notes": ["A learned potential took the relaxation's first steps, and DFT finished it. No distortion of lower symmetry was looked for, except any that an order of spins or orbitals brings, so the crystal may be unstable against one.", "The hull is built from a list of measured and predicted phases of these elements, in the same method. Most of those were relaxed by a learned potential and then loosely by DFT, which in a few left the potential's cell as it was.", "The formation energy leaves out zero-point energy, which matters with so much hydrogen.", "The cohesive energy is relative to free atoms, and not to free molecules.", "An organic compound can lie far above the hull and still keep, since its bonds change only over high barriers.", "The groups are judged by their atoms' distances, and leave out bonds to metals.", "A label such as C1 counts that element's sites, in the structure's order.", "The formation energy is relative to graphite, H₂ molecules, O₂ molecules and Cl₂ molecules.", "Our list of phases has no other structure of this formula, so none was compared.", "In a crystal of molecules, the gap in r²SCAN+rVV10 was typically 35 to 45% narrower than by G₀W₀ in our tests."], "structure": {"cell": {"a": 3.851, "b": 9.248, "c": 19.352}, "sites": [["C", "4a", 0.0488, 0.123, 0.1358], ["C", "4a", 0.0409, 0.0148, 0.0236], ["C", "4a", 0.105, 0.6108, 0.2153], ["C", "4a", 0.1366, 0.3949, 0.451], ["C", "4a", 0.1268, 0.5032, 0.3373], ["C", "4a", 0.1321, 0.1295, 0.0661], ["C", "4a", 0.2202, 0.3901, 0.3816], ["C", "4a", 0.2214, 0.493, 0.263], ["H", "4a", 0.1237, 0.2126, 0.1687], ["H", "4a", 0.1732, 0.1299, 0.2801], ["H", "4a", 0.1376, 0.7011, 0.8609], ["H", "4a", 0.2098, 0.3081, 0.4856], ["H", "4a", 0.1704, 0.5818, 0.1624], ["H", "4a", 0.2329, 0.7126, 0.229], ["H", "4a", 0.2297, 0.7783, 0.5454], ["O", "4a", 0.1045, 0.6086, 0.7417], ["Cl", "4a", 0.153, 0.0198, 0.9368]], "relaxed_in": "r²SCAN+rVV10", "before_relaxation": {"source": "a measured one from the Crystallography Open Database", "space_group": "P2_12_12_1", "cell": {"a": 4.008, "b": 9.366, "c": 19.787}, "sites": [["C", "4a", 0.0475, 0.1061, 0.1411], ["C", "4a", 0.0526, 0.0132, 0.0291], ["C", "4a", 0.1182, 0.5757, 0.2134], ["C", "4a", 0.121, 0.3935, 0.4503], ["C", "4a", 0.1259, 0.4859, 0.3367], ["C", "4a", 0.1366, 0.1208, 0.0738], ["C", "4a", 0.2081, 0.3801, 0.3834], ["C", "4a", 0.2262, 0.4665, 0.2644], ["H", "4a", 0.1052, 0.1788, 0.1725], ["H", "4a", 0.1259, 0.081, 0.2874], ["H", "4a", 0.1741, 0.7024, 0.8688], ["H", "4a", 0.1795, 0.3213, 0.4819], ["H", "4a", 0.2002, 0.5482, 0.1685], ["H", "4a", 0.2099, 0.6691, 0.2257], ["H", "4a", 0.2469, 0.7968, 0.5587], ["O", "4a", 0.1053, 0.6359, 0.7479], ["Cl", "4a", 0.1696, 0.0285, 0.9447]]}}, "values": {"formation_energy_eV_per_atom": -0.163, "energy_above_hull_meV_per_atom": 198, "cohesive_energy_eV_per_atom": 5.0, "band_gap_eV": 2.98, "gap_is_direct": true, "least_direct_gap_eV": 2.98, "density_g_per_cm3": 1.49, "volume_Å3_per_atom": 10.14, "magnetic_order": "none", "covalent_groups_of_non_metals_per_formula_unit": {"C8H7ClO": 1}, "dimensions_of_bonding": 0, "is_polar": false, "nearest_neighbours_Å": {"C–H": 1.08, "C–O": 1.23, "C–C": 1.38, "C–Cl": 1.73}, "neighbours": {"C1, C4, C6 and C7": "1 H at 1.08 Å and 2 C at 1.38 to 1.40 Å (C–C–C 119 to 121°)", "C2": "2 C at 1.39 Å (122° apart) and 1 Cl at 1.73 Å", "C3": "3 H (2 at 1.09 and 1 at 1.10 Å) and 1 C at 1.50 Å", "C5": "3 C (2 at 1.40 and 1 at 1.49 Å)", "C8": "1 O at 1.23 Å and 2 C at 1.49 and 1.50 Å", "H1, H2, H3, H4, H5, H6 and H7": "1 C at 1.08 to 1.10 Å", "O": "1 C at 1.23 Å", "Cl": "1 C at 1.73 Å"}, "lowest_mixture_of_other_formulas": [{"formula": "C", "share_of_atoms": 0.412}, {"formula": "CH4", "space_group": "I-43m", "share_of_atoms": 0.294, "formation_energy_eV_per_atom": -0.258, "structure_is_from": "the Materials Project"}, {"formula": "(H3O)Cl", "space_group": "R3m", "share_of_atoms": 0.294, "formation_energy_eV_per_atom": -0.969, "structure_is_from": "the Materials Project"}], "energy_above_that_mixture_meV_per_atom": 198}, "measured": ["Measured at 173 K: a = 4.008 Å, b = 9.366 Å and c = 19.787 Å (Britton and Brennessel, Acta Crystallographica C, 2004; COD 2014253). The relaxed volume is 7.2% smaller. In the measured cell, the relaxed fractional coordinates put the farthest atom 0.52 Å from its measured place."], "notes_on_the_results": {"notes": ["Its volume ends 7% smaller than in the measured structure from which it began. The calculation leaves out thermal and zero-point expansion.", "The strongest bonds, judged by their lengths, form separate C₈H₇OCl groups, and the shortest contact between those is H–O at 2.26 Å. Between atoms other than H it is C–O at 3.34 Å.", "No moments survive from a start with parallel spins.", "The band gap is direct, at Γ."]}, "run_times": {"relaxation_and_ground_state": ["The learned potential PET-MAD, first guess at the structure, which DFT may not use (68 atoms): 51 s on 4 vCPUs (AMD EPYC).", "r²SCAN+rVV10 single point (68 atoms, 12 k-points, spin-polarised): 16 s on 16 vCPUs (AMD EPYC).", "r²SCAN+rVV10 relaxation, 3 runs (68 atoms): from 23 s (16 k-points, 2 steps) to 33 s (72 k-points, 2 steps) on 16 vCPUs, summing to 86 s.", "r²SCAN+rVV10 single point with band energies, 2 runs (68 atoms, 16 k-points): 12 s (bands at 4 k-points) and 23 s (bands at 42 k-points) on 16 vCPUs (AMD EPYC).", "Together these used 40 vCPU-minutes."]}}